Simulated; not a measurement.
{"property": "hyperfine couplings of a paramagnetic defect, as ESR and ENDOR would see them", "host": "wurtzite ZnO", "formula": "ZnO", "defect": "Pd on a site of Zn", "symbol": "Pd_Zn", "charge": 2, "spin_S": "1", "method": "Every coupling is calculated by DFT, and not measured, in the plane-wave PAW program VASP 6.6.1 (a patched build), with the tensors as in Szász, Hornos, Marsman and Gali (Phys. Rev. B 88, 075202). Each is under its method's name: the screened hybrid HSE06; DD-PBE0, an unscreened hybrid with a share of 1/ε∞ = 0.229 of exact exchange (with ε∞ from r²SCAN in our DFT code); the meta-GGA r²SCAN; or the GGA PBEsol. With less exact exchange a trapped carrier tends to spread further. The cell has 140 sites, on r²SCAN's lattice from our DFT code, with the Γ point alone, a cutoff of 400 eV and the PAW files O, Pd_sv_GW and Zn_GW. The starting structure and the spin came from an earlier search over sites, shapes and spins, in r²SCAN and HSE06 in our DFT code. HSE06 relaxed it at that spin, aiming at forces under 0.05 eV/Å. Each method was then made self-consistent at that one structure and spin, from HSE06's orbitals. To show the one k-point's error, which is probably smaller in the hybrids, PBEsol was also run on a 2×2×2 Monkhorst–Pack mesh. The contact term includes VASP's perturbative term for the core's polarisation at O and Pd, which VASP finds with a GGA's potential in every method. It leaves out the frozen core's polarisation at Zn. No quadrupole coupling is given for Pd, as the field gradient there depends too much on the PAW file or on spin–orbit coupling. No zero-field splitting is given, since this method can't give one for spins on heavier atoms or on separate anions. The calculation is scalar-relativistic, with no spin–orbit coupling, and so has no g shift and no orbital term. It has no vibrations either. Nuclear spins, moments and abundances are from EasySpin's table, after Stone (IAEA INDC(NDS)-0658 and 0650). For Zn the quadrupole moment is from Stone's later table (INDC(NDS)-0833).", "lab_check": "For transition-metal guests' own nuclei, the method missed its check against 28 measured couplings: HSE06's median error in a coupling's size was 39%, with 8 within 30%. DD-PBE0's was 39%, r²SCAN's 51% and PBEsol's 48%. Even the 16 d³ and d⁵ ions of V to Fe, which have little orbital moment, were all too small in size in HSE06, by 30 to 57%. The 5 d⁷ and d⁸ ions of Co, Ni and Cu, whose orbital term is left out, were all too large, by 15 to 216%. For nuclei other than transition-metal guests' own, the method passed its check against 73 measured couplings of 45 centres: HSE06's median error in a coupling's size was 7%, with 65 within 30%. DD-PBE0's was 7%, r²SCAN's 10% and PBEsol's 19%. HSE06's median error in 16 measured quadrupole couplings' sizes was 8%, and 58 of 71 centres had the point group of their source's model. Signs weren't checked, and many of the measured values were read from abstracts or from others' tables. Another 8 measured centres have no finished calculation.", "known_error": "In tests in HSE06 on a few centres, the largest coupling of the atom with the most spin changed by up to 7% in a cell twice as large (5 centres, in SiC, AlN, Si₃N₄ and HfO₂), by up to 3% with a higher cutoff and finer grids (9 centres), and by under 1% when relaxed further (10). In the first two of those tests, weaker couplings changed by up to 11% and 6%. All of those were at the Γ point. For five more centres in smaller cells of InGaZnO₄, In₂O₃ and ZnO, three of them at a mean-value point, the higher cutoff and finer grids changed none by over 4%. In narrower gaps the spin reaches further, and the errors are larger: for Se⁺ in Si, in PBEsol, 512 sites on a mesh changed the nearest Si's coupling by about 20%, and a weaker one by over a factor of two. Each PAW file was tested on a few small radicals or free ions, against all-electron X2C in PySCF in the same functional, with the coupling's operator by our own code. Each isotope below has VASP's error in a for the worst test with s-like spin, and for the worst with pure p or d spin, whose a comes from polarisation alone, where there was such a test. Those errors are percentages of the all-electron HSE06 value, and a positive one lies on the side away from zero. With p or d spin, much of r²SCAN's and PBEsol's difference from HSE06 in a is this error in the core's treatment, so b and the atoms' spins compare the functionals more fairly. The field gradients weren't tested in that way. Quadrupole couplings of B, Zn, Ga, Ge and In may be somewhat off. Searching 47 defects again, with three times the random moves, found a state that was over 0.1 eV lower at 5 of their 154 stable charges (3%), all in oxides.", "definitions": "Couplings are for H = S·A·I, with the state's whole spin S, and include the sign of the isotope's magnetic moment. The isotropic part a is the contact term. The axial part b is half of the dipolar principal value of largest size, so an axial tensor has a + 2b along its axis and a − b across it. At g = 2, 28.0 MHz splits a line by 1 mT. Vzz is the electric field gradient's principal value of largest size, and η is |Vxx − Vyy|/|Vzz|. In the methods other than HSE06, b and Vzz are from the principal values whose axes lie nearest to HSE06's. An atom's spin is the net spin, in electrons, of all the space that is nearer to it than to any other atom, so a vacancy's is shared among its neighbours. The parts by angular momentum are those within its PAW sphere, which misses much of a diffuse orbital and can take in some of a neighbour's. Places are in Å from the defect's middle. They and the axes are in the Cartesian frame of the primitive cell below. A small v is a vacancy.", "notes": ["Another state, with S = 0, was relaxed too, and in HSE06 lies 0.27 eV above this one.", "Spin lies in the d shell of Pd. Except in high-spin d⁵ and octahedral d³, the missing orbital term can change its couplings by up to a factor of three, or even their sign."], "structure_in_HSE06": {"in_words": "One Pd lies 0.31 Å from a 4-fold site of Zn, with 5 O at 1.99 to 2.01 Å. Of the host's other atoms, these have drawn apart: O–Zn from 1.98 to 3.38 Å.", "atoms_as_element_x_y_z_spin": ["Pd 0.00 0.00 0.00 0.93", "O 0.00 1.98 -0.21 0.32", "O -1.71 -1.00 -0.22 0.32", "O 1.72 -1.00 -0.22 0.32", "O 0.00 0.00 -2.01 -0.02", "O 0.00 0.00 2.01 0.00"]}, "spin_on_all_atoms_by_element": {"HSE06": {"O": 1.03, "Pd": 0.93, "Zn": 0.04}, "DD-PBE0": {"O": 1.02, "Pd": 0.93, "Zn": 0.05}, "r²SCAN": {"O": 1.02, "Pd": 0.88, "Zn": 0.1}, "PBEsol": {"O": 1.04, "Pd": 0.81, "Zn": 0.14}, "PBEsol on the mesh": {"O": 1.03, "Pd": 0.83, "Zn": 0.15}}, "isotopes": {"¹⁰⁵Pd": {"I": "5/2", "γ/2π_MHz/T": -1.959, "Q_barn": 0.66, "natural_abundance_percent": 22.33, "tests_on_radicals": {"with pure d spin": {"all_electron_a_in_HSE06_MHz": 134, "VASP's_error_percent": {"HSE06": 2, "r²SCAN": 11, "PBEsol": 0}}}}, "¹⁷O": {"I": "5/2", "γ/2π_MHz/T": -5.774, "Q_barn": -0.0256, "natural_abundance_percent": 0.038, "tests_on_radicals": {"with s-like spin": {"all_electron_a_in_HSE06_MHz": -275, "VASP's_error_percent": {"HSE06": 3, "r²SCAN": 15, "PBEsol": 6}}, "with pure p spin": {"all_electron_a_in_HSE06_MHz": -58.8, "VASP's_error_percent": {"HSE06": 5, "r²SCAN": 69, "PBEsol": 19}}, "VASP's_error_in_b_in_HSE06_percent": 2}}, "⁶⁷Zn": {"I": "5/2", "γ/2π_MHz/T": 2.669, "Q_barn": 0.122, "natural_abundance_percent": 4.1, "tests_on_radicals": {"with s-like spin": {"all_electron_a_in_HSE06_MHz": 577, "VASP's_error_percent": {"HSE06": -2, "r²SCAN": -1, "PBEsol": 0}}, "VASP's_error_in_b_in_HSE06_percent": 3}}}, "about_the_shells": "No symmetry was imposed on the runs. The approximate point group has those of the crystal's operations that keep the nearby atoms within 0.07 Å (0.2 Å in a flexible network, if its bonds match), and the main spins and their couplings within 15%, in HSE06 or on a mesh if one was run. Spins and tensors are averaged over it, since the supercell and its k-point often have less symmetry than the defect. Where they split like nuclei by more than that, the group found is too low. A shell is the nuclei of one element that lie about as far from the defect's middle and whose principal values match within about 5% of the largest, by symmetry or by chance. Its values are their mean, and its place, neighbours and axis are those of one of them. Only the defect's own atoms, those with the most spin and the most strongly coupled are given, and none that lies nearly as close to the defect's image in the next cell. The values are for one frozen structure, whose spin can be gathered on fewer atoms than ESR finds. A real centre that hops or tunnels between like distortions shows their average, and one on another of the host's sites may differ.", "approximate_point_group": "C3v", "shells": [{"nucleus": "¹⁰⁵Pd", "count": 1, "role": "the defect's own and the one with the most spin in HSE06", "place_Å": "0.00 0.00 0.00", "neighbours": "5 O at 1.99 to 2.01 Å", "spin_on_each_atom": {"HSE06": 0.93, "DD-PBE0": 0.926, "r²SCAN": 0.88, "PBEsol": 0.811, "PBEsol on the mesh": 0.826}, "spin_in_its_sphere_in_HSE06": {"s": -0.006, "p": 0.026, "d": 0.863, "f": 0.001}, "isotropic_a_MHz": {"HSE06": 91.6, "DD-PBE0": 89.3, "r²SCAN": 70.8, "PBEsol": 39.5, "PBEsol on the mesh": 40.5}, "core's_part_of_a_in_HSE06_MHz": 17.3, "axial_b_MHz": {"HSE06": 32.5, "DD-PBE0": 32.2, "r²SCAN": 27.3, "PBEsol": 26.3, "PBEsol on the mesh": 26.8}, "principal_values_in_HSE06_MHz": [157, 59.2, 59.2], "axis_of_b_in_HSE06": "0.00 0.00 1.00"}, {"nucleus": "¹⁷O", "count": 3, "place_Å": "1.72 -1.00 -0.22", "from_the_nearest_atom_with_the_most_spin_Å": 2.0, "neighbours": "1 Pd at 2.00 Å and 3 Zn at 2.01 to 2.06 Å", "spin_on_each_atom": {"HSE06": 0.319, "DD-PBE0": 0.317, "r²SCAN": 0.286, "PBEsol": 0.267, "PBEsol on the mesh": 0.271}, "spin_in_its_sphere_in_HSE06": {"s": 0.008, "p": 0.273}, "isotropic_a_MHz": {"HSE06": -25.3, "DD-PBE0": -24.4, "r²SCAN": -32.4, "PBEsol": -17.5, "PBEsol on the mesh": -17.9}, "core's_part_of_a_in_HSE06_MHz": 22.9, "axial_b_MHz": {"HSE06": -17.0, "DD-PBE0": -16.7, "r²SCAN": -13.0, "PBEsol": -10.8, "PBEsol on the mesh": -11.0}, "principal_values_in_HSE06_MHz": [-59.3, -18.3, 1.71], "axis_of_b_in_HSE06": "0.86 -0.50 -0.06", "quadrupole_coupling_eQVzz/h_MHz": {"HSE06": -6.02, "DD-PBE0": -5.91, "r²SCAN": -4.76, "PBEsol": -4.16, "PBEsol on the mesh": -4.27}, "η_in_HSE06": 0.64}, {"nucleus": "⁶⁷Zn", "count": 6, "place_Å": "1.63 -2.92 0.37", "from_the_nearest_atom_with_the_most_spin_Å": 3.37, "neighbours": "4 O at 1.94 to 2.01 Å", "spin_on_each_atom": {"HSE06": 0.008, "DD-PBE0": 0.009, "r²SCAN": 0.014, "PBEsol": 0.018, "PBEsol on the mesh": 0.018}, "spin_in_its_sphere_in_HSE06": {"s": -0.002, "p": 0.001, "d": 0.01}, "isotropic_a_MHz": {"HSE06": -3.51, "DD-PBE0": -3.41, "r²SCAN": -3.77, "PBEsol": -2.07, "PBEsol on the mesh": -1.68}, "axial_b_MHz": {"HSE06": 0.71, "DD-PBE0": 0.74, "r²SCAN": 0.93, "PBEsol": 1.02, "PBEsol on the mesh": 1.05}, "principal_values_in_HSE06_MHz": [-4.83, -3.61, -2.08], "quadrupole_coupling_eQVzz/h_MHz": {"HSE06": 13.8, "DD-PBE0": 13.8, "r²SCAN": 13.5, "PBEsol": 13.3, "PBEsol on the mesh": 13.4}, "η_in_HSE06": 0.1}, {"nucleus": "¹⁷O", "count": 1, "place_Å": "0.00 0.00 2.01", "from_the_nearest_atom_with_the_most_spin_Å": 2.01, "neighbours": "1 Pd at 2.01 Å and 3 Zn at 2.05 Å", "spin_on_each_atom": {"HSE06": 0.001, "DD-PBE0": 0.002, "r²SCAN": 0.006, "PBEsol": 0.018, "PBEsol on the mesh": 0.017}, "spin_in_its_sphere_in_HSE06": {"p": 0.001}, "isotropic_a_MHz": {"HSE06": -2.33, "DD-PBE0": -2.3, "r²SCAN": -2.98, "PBEsol": -1.71, "PBEsol on the mesh": -1.76}, "core's_part_of_a_in_HSE06_MHz": 0.18, "axial_b_MHz": {"HSE06": 2.45, "DD-PBE0": 2.41, "r²SCAN": 2.32, "PBEsol": 1.65, "PBEsol on the mesh": 1.62}, "principal_values_in_HSE06_MHz": [-4.78, -4.78, 2.57], "axis_of_b_in_HSE06": "0.00 0.00 1.00", "quadrupole_coupling_eQVzz/h_MHz": {"HSE06": -5.83, "DD-PBE0": -5.76, "r²SCAN": -5.37, "PBEsol": -4.97, "PBEsol on the mesh": -4.97}, "η_in_HSE06": 0.0}, {"nucleus": "¹⁷O", "count": 6, "place_Å": "3.24 -3.75 -0.32", "from_the_nearest_atom_with_the_most_spin_Å": 4.97, "neighbours": "4 Zn at 1.94 to 1.98 Å", "spin_on_each_atom": {"HSE06": 0.012, "DD-PBE0": 0.012, "r²SCAN": 0.017, "PBEsol": 0.018, "PBEsol on the mesh": 0.017}, "spin_in_its_sphere_in_HSE06": {"p": 0.011}, "isotropic_a_MHz": {"HSE06": -1.34, "DD-PBE0": -1.32, "r²SCAN": -1.91, "PBEsol": -1.3, "PBEsol on the mesh": -1.65}, "core's_part_of_a_in_HSE06_MHz": 0.92, "axial_b_MHz": {"HSE06": -1.15, "DD-PBE0": -1.17, "r²SCAN": -1.5, "PBEsol": -1.55, "PBEsol on the mesh": -1.44}, "principal_values_in_HSE06_MHz": [-3.65, -0.21, -0.17], "axis_of_b_in_HSE06": "-0.62 0.78 0.13", "quadrupole_coupling_eQVzz/h_MHz": {"HSE06": -0.39, "DD-PBE0": -0.39, "r²SCAN": -0.42, "PBEsol": -0.42, "PBEsol on the mesh": -0.42}, "η_in_HSE06": 0.32}, {"nucleus": "¹⁷O", "count": 1, "place_Å": "0.00 0.00 -2.01", "from_the_nearest_atom_with_the_most_spin_Å": 2.01, "neighbours": "3 Zn at 2.00 to 2.01 Å and 1 Pd at 2.01 Å", "spin_on_each_atom": {"HSE06": -0.024, "DD-PBE0": -0.023, "r²SCAN": -0.019, "PBEsol": -0.007, "PBEsol on the mesh": -0.009}, "spin_in_its_sphere_in_HSE06": {"p": -0.017}, "isotropic_a_MHz": {"HSE06": -0.54, "DD-PBE0": -0.54, "r²SCAN": -0.04, "PBEsol": -0.27, "PBEsol on the mesh": -0.26}, "core's_part_of_a_in_HSE06_MHz": -1.38, "axial_b_MHz": {"HSE06": 1.73, "DD-PBE0": 1.69, "r²SCAN": 1.57, "PBEsol": 0.89, "PBEsol on the mesh": 0.84}, "principal_values_in_HSE06_MHz": [2.93, -2.27, -2.27], "axis_of_b_in_HSE06": "0.00 0.00 1.00", "quadrupole_coupling_eQVzz/h_MHz": {"HSE06": -5.19, "DD-PBE0": -5.13, "r²SCAN": -4.7, "PBEsol": -4.27, "PBEsol on the mesh": -4.32}, "η_in_HSE06": 0.0}, {"nucleus": "⁶⁷Zn", "count": 3, "place_Å": "1.72 -1.00 -2.28", "from_the_nearest_atom_with_the_most_spin_Å": 3.02, "neighbours": "4 O at 1.92 to 2.06 Å", "spin_on_each_atom": {"HSE06": -0.001, "DD-PBE0": -0.001, "r²SCAN": 0.0, "PBEsol": 0.002, "PBEsol on the mesh": 0.001}, "spin_in_its_sphere_in_HSE06": {"s": -0.001, "p": -0.002, "d": 0.002}, "isotropic_a_MHz": {"HSE06": -2.78, "DD-PBE0": -2.76, "r²SCAN": -3.21, "PBEsol": -2.91, "PBEsol on the mesh": -2.79}, "axial_b_MHz": {"HSE06": 0.06, "DD-PBE0": 0.06, "r²SCAN": 0.05, "PBEsol": 0.04, "PBEsol on the mesh": 0.05}, "principal_values_in_HSE06_MHz": [-2.9, -2.79, -2.66], "quadrupole_coupling_eQVzz/h_MHz": {"HSE06": 24.3, "DD-PBE0": 24.3, "r²SCAN": 23.4, "PBEsol": 23.0, "PBEsol on the mesh": 22.9}, "η_in_HSE06": 0.25}], "agreement_between_methods": {"about": "Each is against HSE06. The overlap is 1 − Σ|s − s′|/Σ(|s| + |s′|) over all atoms, and is 1 where their spins are the same. The counts and the mean are over the shells above that have a principal value of 5 MHz or more in HSE06, and the mean is of the changes' sizes, in the principal value whose axis lies nearest to that of HSE06's largest. DD-PBE0 has nearly HSE06's share of exact exchange in this host, so their agreement is little test.", "DD-PBE0": {"overlap_of_the_atoms'_spins": 1.0, "shells_with_the_same_sign_of_a": "2 of 2", "same_strongest_shell": true, "mean_change_in_the_largest_principal_value_percent": 2}, "r²SCAN": {"overlap_of_the_atoms'_spins": 0.93, "shells_with_the_same_sign_of_a": "2 of 2", "same_strongest_shell": true, "mean_change_in_the_largest_principal_value_percent": 11}, "PBEsol": {"overlap_of_the_atoms'_spins": 0.87, "shells_with_the_same_sign_of_a": "2 of 2", "same_strongest_shell": true, "mean_change_in_the_largest_principal_value_percent": 38}}, "host_crystal": {"space_group": "P6_3mc", "primitive_cell_Å": ["3.2354 0.0000 0.0000", "-1.6177 2.8020 0.0000", "0.0000 0.0000 5.2115"], "supercell_matrix": [[2, 4, -1], [1, -3, -1], [-4, -3, -1]], "nearest_image_Å": 12.4}, "run_times": ["a rough start in PBEsol or PBEsol+U, an HSE06 relaxation, and the couplings in HSE06 and then in the three other methods, and in PBEsol on a mesh, in VASP (140 atoms): 6,332 s on 32 vCPUs (AMD EPYC).", "a rough start in PBEsol or PBEsol+U and an HSE06 relaxation of the other state, in VASP (140 atoms): 1,729 s on 32 vCPUs (AMD EPYC)."]}